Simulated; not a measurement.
{"material": "Al0.75Sc0.25N with Si on 6.25% of the cation sites and compensating vacancies on 2.08% of the cation sites, as a (0001) film at -2% biaxial strain", "series": ["Al0.75Sc0.25N with 3 X on cation sites and 1 cation vacancy, in a cell of 48 formula units, as a film at -2% strain: the element X changes", "Al0.75Sc0.25N with 3 Si on cation sites and 1 cation vacancy, in a cell of 48 formula units, as a film: the strain changes"], "method": "Plane-wave PAW DFT in our DFT code, with static nuclei, in a neutral periodic cell of 48 formula units, Al32Sc12Si3N48. Structures were searched with the learned potential PET-MAD, which also proposed the steps, and relaxed on r²SCAN+rVV10's forces at the k-point (¼, ¼, ¼). Values in r²SCAN, PBEsol and LDA are each relaxed again in that functional, on its own lattice, and HSE06's are single points on the r²SCAN+rVV10 structures. Energies, gaps and charges are taken on four k-points that include Γ, after a search for lower electronic states, which also tries spin in the main method, and in the others if the gap is narrow. A gap is between the last filled and the first empty level there, a defect's included. The smooth cutoff is centred at 570 eV, or 510 eV in HSE06. The film is a bulk cell with no surfaces, whose plane is held at this strain from the same composition's stress-free wurtzite phase (positive is tensile). Its height is free. The cations are in one fixed quasi-random arrangement. Coordinations are Hoppe's effective ones, with their weighted bond lengths. The dopants' and vacancies' sites aren't searched again in the reversed state, so it can differ in energy. Uniform reversal is a climbing elastic band on which the columns of atoms along c are held in step. The atoms are otherwise free. A barrier is its top over the starting state. That top wasn't tested for a second unstable direction, so a lower way may lie beside it. The polarisation is half the charge that a reversal moves along c, by Berry phases. Those phases, and the images' and the reversed state's energies, are at (¼, ¼, ¼). The steepest slope is the field along c at which the band's own path would run downhill throughout. Nothing is relaxed in a field, so it only estimates the intrinsic coercive field. Real films switch by nuclei and moving walls, at lower fields. The free path holds no atoms, and its barrier depends on the cell's size. It was searched with PET-MAD, on which its way between the saddles rests. The other methods have only the saddle that is highest in the main one.", "known_errors": ["The checks against measurements give mean differences, for r²SCAN+rVV10 unless another method is named. Our marks were set beforehand. A value's is in brackets, and changes between compositions or stresses have to be within 50% of their size, with 80% going the right way.", "The polarisation, against the remanent one of AlScN, AlBN, AlYN, AlGdN, GaScN and ZnMgO films: 7% off on 15 values (mark 10%); the changes are 37% off; 6 of 6 go the right way. This met our marks.", "The steepest slope of a uniform reversal's energy against its polarisation, in stress-free cells, against alloy films' coercive fields: 4.0 times as large on 9 values (mark 50%). This missed our marks. In clamped AlScN it's 6 times. Films switch by nuclei and moving walls.", "That slope's relative changes, against those of coercive fields: the changes are 39% off; 12 of 14 go the right way. This met our marks.", "Barriers have no measured values. Other dopants weren't checked, nor the effects of vacancies.", "VASP's r²SCAN+rVV10 differs by 1% on 6 barriers (of 228 meV per formula unit on average).", "In undoped crystals, on 24 barriers (of 409 meV per formula unit on average), the differences from the RPA are 3% for r²SCAN+rVV10, 4% for r²SCAN, 8% for PBEsol, 4% for LDA and 2% for HSE06.", "The free path is searched twice, the second time harder, and the lower sound one is kept. ", "Our DFT code warns that the Berry phases' mesh is coarse, but 2×2×4 k-points changed 7 polarisations by 0.2% at most.", "Another quasi-random arrangement of the dopants changed 12 uniform barriers by 4% on average, and 19 meV per formula unit at most."], "starting_state": {"r²SCAN+rVV10": {"a_A": 3.148, "c_A": 5.085, "c_over_a": 1.615, "mean_u": 0.3847, "least_and_most_buckling_of_a_column_A": [0.07, 0.75], "volume_per_cation_site_A3": 21.82, "by_element": {"Al": {"coordination": 3.9, "bond_A": 1.882, "bader_charge_e": 2.5}, "Sc": {"coordination": 4.0, "bond_A": 2.058, "bader_charge_e": 1.88}, "Si": {"coordination": 3.9, "bond_A": 1.761, "bader_charge_e": 3.15}, "N": {"coordination": 3.6, "bond_A": 1.896, "bader_charge_e": -2.33}}, "mean_stress_in_the_plane_GPa": -7.6}, "gap_eV": {"r²SCAN+rVV10": 3.12, "HSE06": 3.94}}, "uniform_reversal": {"by the layered hexagonal structure": {"motion": "Each buckled layer flattens, and buckles the other way.", "barrier_meV_per_formula_unit": {"r²SCAN+rVV10": 419.2, "r²SCAN": 425.0, "PBEsol": 377.3, "LDA": 380.6, "HSE06": 417.3}, "polarisation_uC_per_cm2": {"r²SCAN+rVV10": 127.4, "r²SCAN": 127.5, "PBEsol": 126.7, "LDA": 128.3}, "steepest_slope_as_a_field_there_and_back_MV_per_cm": {"r²SCAN+rVV10": [34.6, 35.9], "r²SCAN": [34.8, 36.0], "PBEsol": [31.5, 32.6], "LDA": [32.4, 33.7]}, "reversed_state's_energy_meV_per_formula_unit": {"r²SCAN+rVV10": -1.8, "r²SCAN": -1.5, "PBEsol": -2.4, "LDA": -2.8}, "r²SCAN+rVV10": {"anions'_mean_travel_against_the_cations_A": 1.179, "effective_charge_of_an_anion_over_that_travel_e": -2.94, "images": {"charge_switched_uC_per_cm2": [0.0, 5.6, 16.0, 33.8, 59.7, 91.5, 127.3, 162.9, 195.0, 221.3, 238.8, 249.1, 254.9], "energy_meV_per_formula_unit": [0.0, 14.1, 59.7, 142.0, 258.0, 370.6, 418.8, 372.3, 263.5, 147.7, 64.1, 14.7, -1.8], "largest_force_left_eV_per_A": 0.04}}, "top": {"r²SCAN+rVV10": {"a_A": 3.148, "c_A": 4.627, "c_over_a": 1.47, "mean_u": 0.4999, "least_and_most_buckling_of_a_column_A": [-0.02, 0.07], "volume_per_cation_site_A3": 19.86, "by_element": {"Al": {"coordination": 3.3, "bond_A": 1.804, "bader_charge_e": 2.52}, "Sc": {"coordination": 4.0, "bond_A": 2.006, "bader_charge_e": 1.85}, "Si": {"coordination": 3.3, "bond_A": 1.671, "bader_charge_e": 3.16}, "N": {"coordination": 3.1, "bond_A": 1.823, "bader_charge_e": -2.34}}, "mean_stress_in_the_plane_GPa": -36.9}, "gap_eV": {"r²SCAN+rVV10": 2.37, "HSE06": 3.16}}}}, "lowest_free_path_found": {"search": "PET-MAD relaxed 10 paths, towards 1 reversed state. The one that was kept, by its r²SCAN+rVV10 top, began as the route by the layered hexagonal structure, taken by single columns. It has 20 high summits in PET-MAD, of which r²SCAN+rVV10 refined 1.", "barrier_meV_per_formula_unit": {"r²SCAN+rVV10": 73.6, "r²SCAN": 70.3, "PBEsol": 70.5, "LDA": 74.1, "HSE06": 69.4}, "r²SCAN+rVV10": {"barrier_eV_per_cell": 3.53, "barrier_over_the_lowest_uniform_one": 0.18, "columns_at_the_top": {"under a fifth of the way": 5, "on their way": 2, "over four fifths of the way": 17}}, "top": {"r²SCAN+rVV10": {"a_A": 3.148, "c_A": 5.157, "c_over_a": 1.638, "mean_u": 0.5622, "least_and_most_buckling_of_a_column_A": [-0.74, 0.78], "volume_per_cation_site_A3": 22.13, "by_element": {"Al": {"coordination": 3.9, "bond_A": 1.876, "bader_charge_e": 2.5}, "Sc": {"coordination": 3.9, "bond_A": 2.053, "bader_charge_e": 1.88}, "Si": {"coordination": 3.9, "bond_A": 1.751, "bader_charge_e": 3.16}, "N": {"coordination": 3.6, "bond_A": 1.889, "bader_charge_e": -2.33}}, "mean_stress_in_the_plane_GPa": -8.2}, "gap_eV": {"r²SCAN+rVV10": 3.01, "HSE06": 3.85}}}, "changes": {"from": "Al0.75Sc0.25N with Si on 6.25% of the cation sites and compensating vacancies on 2.08% of the cation sites, as a (0001) film at 0% biaxial strain", "the barrier to uniform reversal by the layered hexagonal structure, in meV per formula unit": {"r²SCAN+rVV10": 133.9, "r²SCAN": 131.0, "PBEsol": 132.6, "LDA": 138.3, "HSE06": 132.4, "methods_agree_on_the_sign": "yes"}, "the barrier on the lowest free path found, in meV per formula unit": {"r²SCAN+rVV10": 2.4, "r²SCAN": 0.8, "PBEsol": 3.2, "LDA": 4.8, "HSE06": 0.7, "methods_agree_on_the_sign": "too close to tell"}, "the polarisation that reverses by the layered hexagonal structure, in μC/cm²": {"r²SCAN+rVV10": 10.8, "r²SCAN": 10.6, "PBEsol": 11.3, "LDA": 11.8, "methods_agree_on_the_sign": "yes"}}, "r²SCAN+rVV10_structure_at_the_top_by_the_layered_hexagonal_structure": {"cell_A": [[9.444, 0.0, 0.0], [0.0, 10.905, 0.0], [0.0, 0.0, 9.255]], "fractional_positions": {"Al": "0.9967 0.0080 0.9695; 0.1531 0.2546 0.9608; 0.9988 0.1633 0.2257; 0.1667 0.4151 0.2169; 0.9967 0.0000 0.4723; 0.1542 0.2509 0.4819; 0.9872 0.1691 0.7163; 0.1578 0.4155 0.7181; 0.9929 0.4956 0.9626; 0.1644 0.9209 0.2210; 0.9950 0.5015 0.4722; 0.1617 0.7490 0.4787; 0.9938 0.6615 0.7200; 0.1626 0.9205 0.7211; 0.3232 0.1730 0.2303; 0.5032 0.2505 0.4516; 0.3345 0.4944 0.9841; 0.5056 0.7387 0.9627; 0.5015 0.9233 0.2241; 0.5048 0.7467 0.4746; 0.5099 0.9135 0.7182; 0.8263 0.2535 0.9862; 0.6638 0.1566 0.2359; 0.6750 0.9966 0.4757; 0.8299 0.2490 0.4550; 0.6715 0.1668 0.7118; 0.8311 0.7455 0.9495; 0.8423 0.9158 0.2245; 0.6610 0.4936 0.4211; 0.8348 0.7478 0.4873; 0.6757 0.6607 0.7112; 0.8394 0.9166 0.7169", "Sc": "0.1585 0.7528 0.9611; 0.3403 0.0065 0.9730; 0.4993 0.2748 0.0241; 0.3355 0.9995 0.4725; 0.3321 0.1730 0.7229; 0.5147 0.4183 0.7190; 0.3323 0.6609 0.2163; 0.3405 0.4848 0.4443; 0.3325 0.6638 0.7175; 0.6756 0.9996 0.9691; 0.8446 0.4143 0.2245; 0.6723 0.6765 0.2256", "Si": "0.0049 0.6724 0.2167; 0.8339 0.4158 0.7111; 0.6643 0.5019 0.0137", "N": "0.0010 0.0023 0.2236; 0.1545 0.2512 0.2215; 0.9921 0.1643 0.4761; 0.1484 0.4122 0.4660; 0.9991 0.0050 0.7185; 0.1436 0.2553 0.7218; 0.9880 0.1718 0.9662; 0.1591 0.4194 0.9690; 0.0163 0.5214 0.2185; 0.1500 0.7561 0.2165; 0.9988 0.6640 0.4840; 0.1539 0.9113 0.4672; 0.9885 0.4925 0.7176; 0.1495 0.7562 0.7231; 0.9846 0.6550 0.9535; 0.1581 0.9300 0.9746; 0.3322 0.0035 0.2256; 0.4988 0.2343 0.2428; 0.3262 0.1823 0.4769; 0.5216 0.4096 0.4915; 0.3368 0.9866 0.7202; 0.5129 0.2429 0.7180; 0.3223 0.1859 0.9750; 0.5146 0.4452 0.9490; 0.3375 0.4807 0.2116; 0.4972 0.7641 0.2227; 0.3317 0.6735 0.4672; 0.5170 0.9100 0.4796; 0.3204 0.4885 0.7206; 0.5192 0.7475 0.7156; 0.3395 0.6602 0.9677; 0.5064 0.8995 0.9627; 0.6739 0.9920 0.2230; 0.8302 0.2344 0.2270; 0.6694 0.1611 0.4727; 0.8321 0.4167 0.4549; 0.6762 0.0009 0.7216; 0.8294 0.2630 0.7160; 0.6657 0.1766 0.9744; 0.8223 0.4204 0.9801; 0.6600 0.4953 0.2094; 0.8599 0.7535 0.2231; 0.6714 0.6602 0.4609; 0.8368 0.9122 0.4734; 0.7007 0.5049 0.7253; 0.8328 0.7514 0.7149; 0.6728 0.6568 0.9756; 0.8518 0.9049 0.9681"}}, "run_times": ["one route's r²SCAN+rVV10 relaxations and elastic bands in our DFT code, with starts and steps from PET-MAD (95 atoms): 955 s on 8 vCPUs (AMD EPYC 9755).", "a search for paths with PET-MAD, and its r²SCAN+rVV10 saddles in our DFT code, 2 runs (95 atoms): 2,771 to 5,745 s each on 16 vCPUs (AMD EPYC 9755, Intel Xeon 6975P-C).", "r²SCAN+rVV10 single points in our DFT code, with a search for lower electronic states and Bader charges (95 atoms): 415 s on 8 vCPUs (AMD EPYC 9755).", "the phases, bands and saddle relaxed again in r²SCAN, in our DFT code, with steps from PET-MAD (95 atoms): 403 s on 8 vCPUs (AMD EPYC 9755).", "r²SCAN single points in our DFT code, with a search for lower electronic states (95 atoms): 209 s on 8 vCPUs (AMD EPYC 9755).", "the phases, bands and saddle relaxed again in PBEsol, in our DFT code, with steps from PET-MAD (95 atoms): 316 s on 8 vCPUs (AMD EPYC 9755).", "PBEsol single points in our DFT code, with a search for lower electronic states (95 atoms): 45 s on 8 vCPUs (AMD EPYC 9755).", "the phases, bands and saddle relaxed again in LDA, in our DFT code, with steps from PET-MAD (95 atoms): 397 s on 8 vCPUs (AMD EPYC 9755).", "LDA single points in our DFT code, with a search for lower electronic states (95 atoms): 43 s on 8 vCPUs (AMD EPYC 9755).", "HSE06 single points in our DFT code, with a search for lower electronic states (95 atoms): 26 s on one H100.", "r²SCAN+rVV10 single points in our DFT code, with a search for lower electronic states and Berry phases (95 atoms): 444 s on 8 vCPUs (AMD EPYC 9755).", "r²SCAN single points in our DFT code, with a search for lower electronic states and Berry phases (95 atoms): 480 s on 8 vCPUs (Intel Xeon 6975P-C).", "PBEsol single points in our DFT code, with a search for lower electronic states and Berry phases (95 atoms): 101 s on 8 vCPUs (AMD EPYC 9755).", "LDA single points in our DFT code, with a search for lower electronic states and Berry phases (95 atoms): 110 s on 8 vCPUs (AMD EPYC 9755)."]}